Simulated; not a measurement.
{"property": "hyperfine couplings of a paramagnetic defect, as ESR and ENDOR would see them", "host": "β-Ga₂O₃", "formula": "Ga2O3", "defect": "C on a site of O next to Mg on a site of Ga", "symbol": "C_O–Mg_Ga", "charge": 0, "spin_S": "1/2", "lies_on": "site 1 of O's 3 kinds (3 Ga at a mean 1.91 Å in the crystal) and site 2 of Ga's 2 kinds (6 O at a mean 2.00 Å in the crystal)", "method": "Every coupling is calculated by DFT, and not measured, in the plane-wave PAW program VASP 6.6.1 (a patched build), with the tensors as in Szász, Hornos, Marsman and Gali (Phys. Rev. B 88, 075202). Each is under its method's name: the screened hybrid HSE06; DD-PBE0, an unscreened hybrid with a share of 1/ε∞ = 0.265 of exact exchange (with ε∞ from r²SCAN in our DFT code); the meta-GGA r²SCAN; or the GGA PBEsol. With less exact exchange a trapped carrier tends to spread further. The cell has 170 sites, on r²SCAN's lattice from our DFT code, with one mean-value k-point, a cutoff of 405 eV and the PAW files C, Ga_d_GW, Mg_pv and O. The starting structure and the spin came from an earlier search over sites, shapes and spins, in r²SCAN and HSE06 in our DFT code. HSE06 relaxed it at that spin, aiming at forces under 0.05 eV/Å. Each method was then made self-consistent at that one structure and spin, from HSE06's orbitals. To show the one k-point's error, which is probably smaller in the hybrids, PBEsol was also run on a 2×2×2 Monkhorst–Pack mesh. The contact term includes VASP's perturbative term for the core's polarisation at C and O, which VASP finds with a GGA's potential in every method. It leaves out the frozen core's polarisation at Ga and Mg. The calculation is scalar-relativistic, with no spin–orbit coupling, and so has no g shift and no orbital term. It has no vibrations either. Nuclear spins, moments and abundances are from EasySpin's table, after Stone (IAEA INDC(NDS)-0658 and 0650).", "lab_check": "For nuclei other than transition-metal guests' own, the method passed its check against 73 measured couplings of 45 centres: HSE06's median error in a coupling's size was 7%, with 65 within 30%. DD-PBE0's was 7%, r²SCAN's 10% and PBEsol's 19%. HSE06's median error in 16 measured quadrupole couplings' sizes was 8%, and 58 of 71 centres had the point group of their source's model. Signs weren't checked, and many of the measured values were read from abstracts or from others' tables. Another 8 measured centres have no finished calculation.", "known_error": "In tests in HSE06 on a few centres, the largest coupling of the atom with the most spin changed by up to 7% in a cell twice as large (5 centres, in SiC, AlN, Si₃N₄ and HfO₂), by up to 3% with a higher cutoff and finer grids (9 centres), and by under 1% when relaxed further (10). In the first two of those tests, weaker couplings changed by up to 11% and 6%. All of those were at the Γ point. For five more centres in smaller cells of InGaZnO₄, In₂O₃ and ZnO, three of them at a mean-value point, the higher cutoff and finer grids changed none by over 4%. In narrower gaps the spin reaches further, and the errors are larger: for Se⁺ in Si, in PBEsol, 512 sites on a mesh changed the nearest Si's coupling by about 20%, and a weaker one by over a factor of two. Each PAW file was tested on a few small radicals or free ions, against all-electron X2C in PySCF in the same functional, with the coupling's operator by our own code. Each isotope below has VASP's error in a for the worst test with s-like spin, and for the worst with pure p or d spin, whose a comes from polarisation alone, where there was such a test. Those errors are percentages of the all-electron HSE06 value, and a positive one lies on the side away from zero. With p or d spin, much of r²SCAN's and PBEsol's difference from HSE06 in a is this error in the core's treatment, so b and the atoms' spins compare the functionals more fairly. The field gradients weren't tested in that way. Quadrupole couplings of B, Zn, Ga, Ge and In may be somewhat off. Searching 61 defects again, with three times the random moves, found a lower state at 7 of their 183 stable charges (4%).", "definitions": "Couplings are for H = S·A·I, with the state's whole spin S, and include the sign of the isotope's magnetic moment. The isotropic part a is the contact term. The axial part b is half of the dipolar principal value of largest size, so an axial tensor has a + 2b along its axis and a − b across it. At g = 2, 28.0 MHz splits a line by 1 mT. Vzz is the electric field gradient's principal value of largest size, and η is |Vxx − Vyy|/|Vzz|. In the methods other than HSE06, b and Vzz are from the principal values whose axes lie nearest to HSE06's. An atom's spin is the net spin, in electrons, of all the space that is nearer to it than to any other atom, so a vacancy's is shared among its neighbours. The parts by angular momentum are those within its PAW sphere, which misses much of a diffuse orbital and can take in some of a neighbour's. Places are in Å from the defect's middle. They and the axes are in the Cartesian frame of the primitive cell below. A small v is a vacancy.", "structure_in_HSE06": {"in_words": "One C lies 0.83 Å from a 3-fold site of O, with 1 O at 1.42 Å and 2 Ga at 1.93 to 2.02 Å. One Mg lies on a 6-fold site of Ga, with 5 O at 1.98 to 2.10 Å. Those two atoms are 2.74 Å apart. Of the host's other atoms, these have drawn apart: O–Ga from 1.94 to 3.05 Å.", "atoms_as_element_x_y_z_spin": ["C 0.45 1.03 -0.79 0.71", "Mg -0.45 -1.03 0.79 0.03", "O 1.73 1.50 -1.21 0.12", "Ga -0.60 0.54 -2.33 0.01", "O -2.37 -0.95 0.30 0.00", "O -0.07 -2.54 -0.49 0.01", "Ga -0.40 2.09 0.71 0.01", "O 1.48 -0.97 1.44 0.02", "O -0.62 -2.58 2.15 0.00", "O -0.61 0.59 2.12 0.00"]}, "spin_on_all_atoms_by_element": {"HSE06": {"C": 0.71, "Ga": 0.04, "Mg": 0.03, "O": 0.22}, "DD-PBE0": {"C": 0.71, "Ga": 0.04, "Mg": 0.03, "O": 0.22}, "r²SCAN": {"C": 0.71, "Ga": 0.03, "Mg": 0.03, "O": 0.23}, "PBEsol": {"C": 0.65, "Ga": 0.05, "Mg": 0.03, "O": 0.26}, "PBEsol on the mesh": {"C": 0.65, "Ga": 0.05, "Mg": 0.03, "O": 0.26}}, "isotopes": {"¹³C": {"I": "1/2", "γ/2π_MHz/T": 10.708, "natural_abundance_percent": 1.07, "tests_on_radicals": {"with s-like spin": {"all_electron_a_in_HSE06_MHz": 288, "VASP's_error_percent": {"HSE06": 1, "r²SCAN": 9, "PBEsol": 5}}, "with pure p spin": {"all_electron_a_in_HSE06_MHz": 83.2, "VASP's_error_percent": {"HSE06": 5, "r²SCAN": 40, "PBEsol": 19}}, "VASP's_error_in_b_in_HSE06_percent": 3}}, "²⁵Mg": {"I": "5/2", "γ/2π_MHz/T": -2.608, "Q_barn": 0.199, "natural_abundance_percent": 10.0, "tests_on_radicals": {"with s-like spin": {"all_electron_a_in_HSE06_MHz": -177, "VASP's_error_percent": {"HSE06": 0, "r²SCAN": -6, "PBEsol": 0}}, "VASP's_error_in_b_in_HSE06_percent": 1}}, "⁶⁹Ga": {"I": "3/2", "γ/2π_MHz/T": 10.248, "Q_barn": 0.171, "natural_abundance_percent": 60.108, "tests_on_radicals": {"with s-like spin": {"all_electron_a_in_HSE06_MHz": 1783, "VASP's_error_percent": {"HSE06": -1, "r²SCAN": -3, "PBEsol": 0}}, "with pure p spin": {"all_electron_a_in_HSE06_MHz": -310, "VASP's_error_percent": {"HSE06": 22, "r²SCAN": 31, "PBEsol": 5}}, "VASP's_error_in_b_in_HSE06_percent": -2}}, "¹⁷O": {"I": "5/2", "γ/2π_MHz/T": -5.774, "Q_barn": -0.0256, "natural_abundance_percent": 0.038, "tests_on_radicals": {"with s-like spin": {"all_electron_a_in_HSE06_MHz": -275, "VASP's_error_percent": {"HSE06": 3, "r²SCAN": 15, "PBEsol": 6}}, "with pure p spin": {"all_electron_a_in_HSE06_MHz": -58.8, "VASP's_error_percent": {"HSE06": 5, "r²SCAN": 69, "PBEsol": 19}}, "VASP's_error_in_b_in_HSE06_percent": 2}}}, "about_the_shells": "No symmetry was imposed on the runs. The approximate point group has those of the crystal's operations that keep the nearby atoms within 0.07 Å (0.2 Å in a flexible network, if its bonds match), and the main spins and their couplings within 15%, in HSE06 or on a mesh if one was run. Spins and tensors are averaged over it, since the supercell and its k-point often have less symmetry than the defect. Where they split like nuclei by more than that, the group found is too low. A shell is the nuclei of one element that lie about as far from the defect's middle and whose principal values match within about 5% of the largest, by symmetry or by chance. Its values are their mean, and its place, neighbours and axis are those of one of them. Only the defect's own atoms, those with the most spin and the most strongly coupled are given, and none that lies nearly as close to the defect's image in the next cell. The values are for one frozen structure, whose spin can be gathered on fewer atoms than ESR finds. A real centre that hops or tunnels between like distortions shows their average, and one on another of the host's sites may differ.", "approximate_point_group": "C1", "shells": [{"nucleus": "¹³C", "count": 1, "role": "the defect's own and the one with the most spin in HSE06", "place_Å": "0.45 1.03 -0.79", "neighbours": "1 O at 1.42 Å and 2 Ga at 1.93 to 2.02 Å", "spin_on_each_atom": {"HSE06": 0.71, "DD-PBE0": 0.713, "r²SCAN": 0.711, "PBEsol": 0.651, "PBEsol on the mesh": 0.649}, "spin_in_its_sphere_in_HSE06": {"s": 0.026, "p": 0.356}, "isotropic_a_MHz": {"HSE06": 95.4, "DD-PBE0": 97.1, "r²SCAN": 164, "PBEsol": 72.3, "PBEsol on the mesh": 71.8}, "core's_part_of_a_in_HSE06_MHz": -76.5, "axial_b_MHz": {"HSE06": 66.4, "DD-PBE0": 66.6, "r²SCAN": 69.0, "PBEsol": 60.5, "PBEsol on the mesh": 60.3}, "principal_values_in_HSE06_MHz": [228, 31.5, 26.4], "axis_of_b_in_HSE06": "-0.36 0.86 -0.37"}, {"nucleus": "²⁵Mg", "count": 1, "role": "the defect's own", "place_Å": "-0.45 -1.03 0.79", "from_the_nearest_atom_with_the_most_spin_Å": 2.74, "neighbours": "5 O at 1.98 to 2.10 Å", "spin_on_each_atom": {"HSE06": 0.031, "DD-PBE0": 0.031, "r²SCAN": 0.029, "PBEsol": 0.032, "PBEsol on the mesh": 0.032}, "spin_in_its_sphere_in_HSE06": {"s": 0.002, "p": 0.003, "d": 0.001}, "isotropic_a_MHz": {"HSE06": -3.51, "DD-PBE0": -3.42, "r²SCAN": -3.15, "PBEsol": -4.44, "PBEsol on the mesh": -4.53}, "axial_b_MHz": {"HSE06": -0.69, "DD-PBE0": -0.69, "r²SCAN": -0.69, "PBEsol": -0.68, "PBEsol on the mesh": -0.68}, "principal_values_in_HSE06_MHz": [-4.89, -2.82, -2.81], "axis_of_b_in_HSE06": "0.34 0.69 -0.64", "quadrupole_coupling_eQVzz/h_MHz": {"HSE06": 13.4, "DD-PBE0": 13.4, "r²SCAN": 13.4, "PBEsol": 12.5, "PBEsol on the mesh": 12.5}, "η_in_HSE06": 0.31}, {"nucleus": "⁶⁹Ga", "count": 1, "place_Å": "-0.60 0.54 -2.33", "from_the_nearest_atom_with_the_most_spin_Å": 1.93, "neighbours": "3 O at 1.83 to 1.89 Å and 1 C at 1.93 Å", "spin_on_each_atom": {"HSE06": 0.015, "DD-PBE0": 0.015, "r²SCAN": 0.012, "PBEsol": 0.018, "PBEsol on the mesh": 0.018}, "spin_in_its_sphere_in_HSE06": {"s": -0.005, "d": 0.013}, "isotropic_a_MHz": {"HSE06": -100, "DD-PBE0": -102, "r²SCAN": -110, "PBEsol": -75.7, "PBEsol on the mesh": -75.7}, "axial_b_MHz": {"HSE06": 9.64, "DD-PBE0": 9.69, "r²SCAN": 9.84, "PBEsol": 9.26, "PBEsol on the mesh": 9.2}, "principal_values_in_HSE06_MHz": [-113, -107, -81.1], "axis_of_b_in_HSE06": "0.23 0.89 0.39", "quadrupole_coupling_eQVzz/h_MHz": {"HSE06": -43.9, "DD-PBE0": -44.2, "r²SCAN": -42.4, "PBEsol": -40.6, "PBEsol on the mesh": -40.6}, "η_in_HSE06": 0.41}, {"nucleus": "¹⁷O", "count": 1, "place_Å": "1.73 1.50 -1.21", "from_the_nearest_atom_with_the_most_spin_Å": 1.42, "neighbours": "1 C at 1.42 Å and 2 Ga at 1.91 to 2.17 Å", "spin_on_each_atom": {"HSE06": 0.125, "DD-PBE0": 0.124, "r²SCAN": 0.126, "PBEsol": 0.14, "PBEsol on the mesh": 0.141}, "spin_in_its_sphere_in_HSE06": {"s": 0.003, "p": 0.095}, "isotropic_a_MHz": {"HSE06": -16.7, "DD-PBE0": -17.0, "r²SCAN": -28.8, "PBEsol": -7.41, "PBEsol on the mesh": -7.51}, "core's_part_of_a_in_HSE06_MHz": 18.0, "axial_b_MHz": {"HSE06": -22.8, "DD-PBE0": -22.7, "r²SCAN": -21.9, "PBEsol": -24.0, "PBEsol on the mesh": -24.1}, "principal_values_in_HSE06_MHz": [-62.3, 7.01, 5.17], "axis_of_b_in_HSE06": "-0.37 0.84 -0.40", "quadrupole_coupling_eQVzz/h_MHz": {"HSE06": -7.5, "DD-PBE0": -7.52, "r²SCAN": -7.52, "PBEsol": -6.89, "PBEsol on the mesh": -6.89}, "η_in_HSE06": 0.54}, {"nucleus": "⁶⁹Ga", "count": 1, "place_Å": "-0.40 2.09 0.71", "from_the_nearest_atom_with_the_most_spin_Å": 2.02, "neighbours": "5 O at 1.97 to 2.08 Å and 1 C at 2.02 Å", "spin_on_each_atom": {"HSE06": 0.009, "DD-PBE0": 0.009, "r²SCAN": 0.006, "PBEsol": 0.012, "PBEsol on the mesh": 0.012}, "spin_in_its_sphere_in_HSE06": {"s": -0.002, "p": 0.001, "d": 0.006}, "isotropic_a_MHz": {"HSE06": -42.7, "DD-PBE0": -44.7, "r²SCAN": -58.1, "PBEsol": -16.1, "PBEsol on the mesh": -16.4}, "axial_b_MHz": {"HSE06": 6.99, "DD-PBE0": 7.02, "r²SCAN": 6.76, "PBEsol": 6.66, "PBEsol on the mesh": 6.74}, "principal_values_in_HSE06_MHz": [-51.6, -47.8, -28.7], "axis_of_b_in_HSE06": "-0.12 0.02 0.99", "quadrupole_coupling_eQVzz/h_MHz": {"HSE06": -31.4, "DD-PBE0": -31.7, "r²SCAN": -30.5, "PBEsol": -28.7, "PBEsol on the mesh": -28.6}, "η_in_HSE06": 0.28}, {"nucleus": "¹⁷O", "count": 1, "place_Å": "-0.11 3.69 -0.46", "from_the_nearest_atom_with_the_most_spin_Å": 2.74, "neighbours": "3 Ga at 1.82 to 2.00 Å", "spin_on_each_atom": {"HSE06": 0.028, "DD-PBE0": 0.028, "r²SCAN": 0.029, "PBEsol": 0.032, "PBEsol on the mesh": 0.032}, "spin_in_its_sphere_in_HSE06": {"s": 0.003, "p": 0.02}, "isotropic_a_MHz": {"HSE06": -22.0, "DD-PBE0": -21.9, "r²SCAN": -22.7, "PBEsol": -22.1, "PBEsol on the mesh": -22.2}, "core's_part_of_a_in_HSE06_MHz": 3.16, "axial_b_MHz": {"HSE06": -4.5, "DD-PBE0": -4.48, "r²SCAN": -4.81, "PBEsol": -4.82, "PBEsol on the mesh": -4.79}, "principal_values_in_HSE06_MHz": [-31.0, -17.7, -17.3], "axis_of_b_in_HSE06": "0.15 0.99 0.06", "quadrupole_coupling_eQVzz/h_MHz": {"HSE06": 4.68, "DD-PBE0": 4.66, "r²SCAN": 4.54, "PBEsol": 4.64, "PBEsol on the mesh": 4.64}, "η_in_HSE06": 0.84}, {"nucleus": "¹⁷O", "count": 1, "place_Å": "-1.62 2.07 -2.61", "from_the_nearest_atom_with_the_most_spin_Å": 2.94, "neighbours": "3 Ga at 1.84 to 1.91 Å", "spin_on_each_atom": {"HSE06": 0.026, "DD-PBE0": 0.026, "r²SCAN": 0.027, "PBEsol": 0.03, "PBEsol on the mesh": 0.029}, "spin_in_its_sphere_in_HSE06": {"s": 0.002, "p": 0.019}, "isotropic_a_MHz": {"HSE06": -20.9, "DD-PBE0": -20.9, "r²SCAN": -22.0, "PBEsol": -22.5, "PBEsol on the mesh": -22.6}, "core's_part_of_a_in_HSE06_MHz": 2.99, "axial_b_MHz": {"HSE06": -4.27, "DD-PBE0": -4.26, "r²SCAN": -4.6, "PBEsol": -4.6, "PBEsol on the mesh": -4.57}, "principal_values_in_HSE06_MHz": [-29.5, -16.8, -16.6], "axis_of_b_in_HSE06": "0.68 -0.36 0.64", "quadrupole_coupling_eQVzz/h_MHz": {"HSE06": 6.51, "DD-PBE0": 6.5, "r²SCAN": 6.36, "PBEsol": 6.41, "PBEsol on the mesh": 6.43}, "η_in_HSE06": 0.16}, {"nucleus": "⁶⁹Ga", "count": 1, "place_Å": "-0.47 5.14 0.71", "from_the_nearest_atom_with_the_most_spin_Å": 4.47, "neighbours": "6 O at 1.89 to 2.09 Å", "spin_on_each_atom": {"HSE06": 0.002, "DD-PBE0": 0.002, "r²SCAN": 0.002, "PBEsol": 0.003, "PBEsol on the mesh": 0.003}, "spin_in_its_sphere_in_HSE06": {"s": 0.001, "p": 0.001, "d": 0.001}, "isotropic_a_MHz": {"HSE06": 18.1, "DD-PBE0": 17.5, "r²SCAN": 22.2, "PBEsol": 28.8, "PBEsol on the mesh": 28.8}, "axial_b_MHz": {"HSE06": 1.18, "DD-PBE0": 1.17, "r²SCAN": 1.3, "PBEsol": 1.39, "PBEsol on the mesh": 1.39}, "principal_values_in_HSE06_MHz": [20.5, 17.0, 16.9], "axis_of_b_in_HSE06": "-0.27 0.64 0.72", "quadrupole_coupling_eQVzz/h_MHz": {"HSE06": -11.2, "DD-PBE0": -11.3, "r²SCAN": -10.6, "PBEsol": -10.3, "PBEsol on the mesh": -10.4}, "η_in_HSE06": 0.78}], "agreement_between_methods": {"about": "Each is against HSE06. The overlap is 1 − Σ|s − s′|/Σ(|s| + |s′|) over all atoms, and is 1 where their spins are the same. The counts and the mean are over the shells above that have a principal value of 5 MHz or more in HSE06, and the mean is of the changes' sizes, in the principal value whose axis lies nearest to that of HSE06's largest. DD-PBE0 has nearly HSE06's share of exact exchange in this host, so their agreement is little test.", "DD-PBE0": {"overlap_of_the_atoms'_spins": 1.0, "shells_with_the_same_sign_of_a": "7 of 7", "same_strongest_shell": true, "mean_change_in_the_largest_principal_value_percent": 1}, "r²SCAN": {"overlap_of_the_atoms'_spins": 0.99, "shells_with_the_same_sign_of_a": "7 of 7", "same_strongest_shell": true, "mean_change_in_the_largest_principal_value_percent": 17}, "PBEsol": {"overlap_of_the_atoms'_spins": 0.94, "shells_with_the_same_sign_of_a": "7 of 7", "same_strongest_shell": true, "mean_change_in_the_largest_principal_value_percent": 24}}, "host_crystal": {"space_group": "C2/m", "primitive_cell_Å": ["0.0000 3.0398 0.0000", "-1.3888 0.0000 5.6410", "6.1283 -1.5199 0.0022"], "supercell_matrix": [[-2, -2, -1], [-4, 1, 0], [1, -1, -2]], "nearest_image_Å": 12.6}, "run_times": ["a rough start in PBEsol or PBEsol+U, an HSE06 relaxation, and the couplings in HSE06 and then in the three other methods, and in PBEsol on a mesh, in VASP (170 atoms): 17,091 s on 32 vCPUs (Intel Xeon)."]}